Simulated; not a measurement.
{"formula": "AgSbSe", "space_group": "Pnma", "property": "spin–orbit splittings at the band edges", "method": {"name": "r²SCAN with spin–orbit coupling", "program": "dft", "known_error": "In our tests on 11 semiconductors with no atom heavier than tellurium, r²SCAN's split-off energies were typically 5% under the measured ones (in Carrier and Wei, arXiv:cond-mat/0403409), while its gaps are usually too narrow, and its spin splittings have had only one test against measurement (Sakano et al., arXiv:1205.3005)."}, "notes": ["The bands, and so the gap, were made self-consistent with spin–orbit coupling, with no atom moved.", "The crystal has an inversion, which with time reversal keeps every level twofold, so no band's spins are split.", "Coordinates of k are in the reciprocal axes of the conventional cell.", "The remaining notes are on the crystal's structure and ground state.", "The ground state's two gaps alone don't show whether spin–orbit coupling has inverted the bands.", "r²SCAN+rVV10 puts Cu's and Ag's filled d levels too high, so such a compound's gap is typically 0.6 to 1.1 eV too narrow, and can close."], "caution": "Some of these results are doubtful; see the notes after them.", "structure": {"cell": {"a": 12.704, "b": 4.295, "c": 6.351}, "sites": [["Ag", "4c", 0.1727, 0.25, 0.0499], ["Sb", "4c", 0.0175, 0.25, 0.3522], ["Se", "4c", 0.3332, 0.25, 0.3134]], "relaxed_in": "r²SCAN+rVV10", "starting_structure": "a calculated one from the Alexandria database"}, "values": {"r²SCAN_gap_without_the_coupling_eV": 0.18, "r²SCAN_gap_with_the_coupling_eV": 0.1, "valence_top_at": "Γ", "conduction_bottom_at": "near k = (0, 0, 0.35)", "valence_spin_splitting_meV": 0, "valence_spin_splitting_coefficient_α_eV_Å": 0, "conduction_spin_splitting_meV": 0, "conduction_spin_splitting_coefficient_α_eV_Å": 0}, "ground_state": {"method": "r²SCAN+rVV10", "program": "dft", "energy_above_hull_meV_per_atom": 70, "magnetic_order": "none"}, "notes_on_the_results": {"notes": ["In so narrow a gap the coupling may have inverted the bands, which this calculation doesn't check.", "Without the coupling, the valence edge at Γ has three levels within 270 meV. With it, the second pair of levels there lies 134 meV lower than the first, and the third 423 meV lower. The closest fit to one threefold level has a split-off energy of 296 meV. That doesn't count as a value, since the coupling may have carried them past the other edge.", "Without the coupling, the conduction edge isn't a threefold level that lies clear of the other bands, so it gets no split-off energy."]}, "run_times": {"this_property": ["r²SCAN single point (12 atoms, 24 k-points): 10 s on 4 vCPUs (AMD EPYC).", "r²SCAN single point (12 atoms, 120 k-points): 5 s on 16 vCPUs (AMD EPYC).", "r²SCAN single point with band energies (12 atoms, 64 k-points, bands at 100 k-points): 11 s on 16 vCPUs (AMD EPYC).", "r²SCAN single point with band energies (12 atoms, 64 k-points, bands at 15 k-points): 22 s on 4 vCPUs (AMD EPYC).", "r²SCAN+SOC single point with band energies (12 atoms, 60 k-points, with a search for the band edges over many further k-points): 14 s on 16 vCPUs (Intel Xeon).", "Together these used 10 vCPU-minutes."]}}